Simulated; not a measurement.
{"formula": "Na3Ir2O6", "space_group": "R-3", "property": "relaxed structure and formation energy", "method": {"name": "r²SCAN", "program": "our DFT code", "known_error": "On oxides and halides in our tests, it missed measured formation enthalpies by 0.07 eV per atom and volumes by 1% on average. Its competing phases and elements may have used any of our builds. Put on one zero, their energies agreed within 0.13 meV per atom in nine of ten, but about one magnetic run in fifty ended in another state."}, "notes": ["A learned potential took the relaxation's first steps, and DFT finished it. No distortion of lower symmetry was looked for, except any that an order of spins or orbitals brings, so the crystal may be unstable against one.", "The values with spin–orbit coupling rest on a further run, with no atom moved and the spins started along c. All the others leave it out. In our tests on six compounds, our DFT code and VASP differed by 0.01 eV per atom on average in the coupling's effect on the formation energy.", "The hull is built from a list of measured and predicted phases of these elements, in the same method. Most of those were relaxed by a learned potential and then loosely by DFT, which in a few left the potential's cell as it was.", "In our tests the cohesive energies of 22 transition metals missed by 0.4 eV per atom on average, and a compound carries its elements' errors in proportion.", "A label such as Ir1 counts that element's sites, in the structure's order.", "The formation energy is relative to bcc Na, fcc Ir and O₂ molecules.", "Our list of phases has no other structure of this formula, so none was compared.", "With spin–orbit coupling a gap in r²SCAN is usually too narrow, so it needn't be nearer the real one than the gap without.", "The magnetic orders were compared without spin–orbit coupling, which is strong on Ir, and can change which is lowest.", "r²SCAN can choose the wrong magnetic order, or give one to a crystal that really has none."], "caution": "Some of these results are doubtful; see the notes after them.", "values": {"formation_energy_eV_per_atom": -1.25, "energy_above_hull_meV_per_atom": 74, "cohesive_energy_eV_per_atom": 4.39, "band_gap_eV": 0.14, "gap_is_direct": false, "least_direct_gap_eV": 0.28, "density_g_per_cm3": 6.33, "volume_Å3_per_atom": 13.11, "magnetic_order": "ferrimagnetic", "kind_of_order_is_decided_in_this_method": true, "net_moment_μB_per_formula_unit": 0.0, "formation_energy_with_spin_orbit_eV_per_atom": -1.264, "band_gap_with_spin_orbit_eV": 0.0, "dimensions_of_bonding": 3, "is_polar": false, "nearest_neighbours_Å": {"Ir–O": 1.98, "Na–O": 2.3}, "neighbours": {"Na": "6 O at 2.30 to 2.61 Å", "Ir1": "6 O at 1.99 Å and 2 Ir at 2.53 Å [IrO₆ octahedron, angles 85 to 95°]", "Ir2": "6 O at 2.00 Å [IrO₆ octahedron, angles 78 to 102°]", "Ir3": "6 O (3 at 1.98 and 3 at 2.01 Å) and 1 Ir at 2.53 Å [IrO₆ octahedron, angles 79 to 100°]", "O1": "2 Ir at 1.98 and 2.00 Å (87° apart) and 3 Na (1 at 2.30, 1 at 2.51 and 1 at 2.61 Å)", "O2": "2 Ir at 1.99 and 2.01 Å (78° apart) and 3 Na (1 at 2.35, 1 at 2.36 and 1 at 2.54 Å)"}, "shortest_distances_of_other_pairs_Å": {"Na–Ir": 2.94, "Na–Na": 3.26}, "lowest_mixture_of_other_formulas": [{"formula": "Na3IrO4", "space_group": "C2/m", "share_of_atoms": 0.727, "formation_energy_eV_per_atom": -1.464, "structure_is_from": "our own calculations"}, {"formula": "IrO2", "space_group": "P4_2/mnm", "share_of_atoms": 0.273, "formation_energy_eV_per_atom": -0.949, "structure_is_from": "the Materials Project"}], "energy_above_that_mixture_meV_per_atom": 74}, "structure": {"cell": {"a": 9.745, "c": 10.519}, "sites": [["Na", "18f", 0.0224, 0.3951, 0.3608], ["Ir", "3a", 0, 0, 0], ["Ir", "3b", 0, 0, 0.5], ["Ir", "6c", 0, 0, 0.2405], ["O", "18f", 0.0141, 0.1554, 0.3686], ["O", "18f", 0.0211, 0.1688, 0.8811]], "relaxed_in": "r²SCAN", "before_relaxation": {"source": "a guess, made by putting other elements into another crystal's structure, and relaxing or resizing it with learned potentials", "space_group": "R-3", "cell": {"a": 9.722, "c": 10.462}, "sites": [["Na", "18f", 0.0251, 0.3962, 0.3609], ["Ir", "3a", 0, 0, 0], ["Ir", "3b", 0, 0, 0.5], ["Ir", "6c", 0, 0, 0.2394], ["O", "18f", 0.0108, 0.154, 0.3686], ["O", "18f", 0.0182, 0.1695, 0.8823]]}}, "notes_on_the_results": {"notes": ["Through its 6 O, Na shares a face with 1 Ir, edges with 4 Na and 2 Ir, and corners with 4 Na (Na–O–Na 101 to 150°) and 5 Ir. Through their 6 O, Ir1 and Ir2 each share faces with 2 Ir, edges with 6 Na, and corners with 6 Na. Through its 6 O, Ir3 shares faces with 3 Na and 2 Ir, and corners with 9 Na.", "The relaxed crystal is itself among the listed phases, one built by analogy with a form of K₃Ir₂O₆.", "In its magnetic order, a distortion shifts atoms by up to 0.02 Å, which is averaged out in the structure that is given.", "The band gap is indirect, from the zone-boundary point k = (0, 1, 0.5) to a point near k = (0, 0, 0.33). Both edges of the gap belong to the spin of the negative moments. The least direct gap within one spin lies at the zone-boundary point k = (0.5, 0, 0.5). Here k is in the reciprocal axes of the conventional cell.", "With spin–orbit coupling it has no gap, as the valence and conduction bands, of both spins together, overlap by at least 0.17 eV.", "Without a U, the gap in r²SCAN of a compound with moments on an open d shell can be several times too narrow.", "Spin–orbit coupling takes its largest spin moment from 0.43 to 0.14 μB."]}, "run_times": {"relaxation_and_ground_state": ["The learned potential PET-MAD, first guess at the structure, which DFT may not use (22 atoms): 15 s on 4 vCPUs (AMD EPYC).", "Our DFT code, r²SCAN single point, 2 runs (22 atoms, 54 k-points, spin-polarised): 1.9 to 16 min each on 4 vCPUs (Intel Xeon).", "Our DFT code, r²SCAN single point (44 atoms, 50 k-points, spin-polarised, light settings): 74 s on 16 vCPUs (Intel Xeon).", "Our DFT code, r²SCAN relaxation, 4 runs (22 atoms): from 20 s (160 k-points, 6 steps) to 59 s (81 k-points, spin-polarised, 8 steps) on 16 vCPUs (Intel Xeon), summing to 2.9 min.", "Our DFT code, r²SCAN single point, 15 runs: from 4 s (22 atoms, 81 k-points, spin-polarised, light settings) to 73 s (44 atoms, 40 k-points, spin-polarised, light settings) on 16 vCPUs, summing to 5.8 min.", "Our DFT code, r²SCAN single point, 4 runs (22 atoms, light settings): from 12 s to 20 s (both of those: 81 k-points) on 4 vCPUs (Intel Xeon), summing to 59 s.", "Our DFT code, r²SCAN single point with band energies, 4 runs (22 atoms, spin-polarised): from 8 s (54 k-points, bands at 13 k-points) to 58 s (162 k-points, bands at 79 k-points) on 16 vCPUs, summing to 2.1 min.", "Our DFT code, r²SCAN+SOC single point with band energies, 2 runs (22 atoms, 54 k-points, bands at 13 k-points): 28 to 96 s each on 16 vCPUs.", "Our DFT code, r²SCAN+SOC single point with band energies (22 atoms, 54 k-points, bands at 13 k-points): 12 min on 16 vCPUs (Intel Xeon).", "Together these used 8.3 vCPU-hours."]}}